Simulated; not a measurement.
{"material": "amorphous Al₀.₈Hf₀.₂O₁.₆ on GaN", "family": "amorphous insulators on GaN and silicon carbide", "design": {"channel": "GaN", "host": "Al", "guest": "Hf", "share": 0.2, "nitrogen": 0}, "what": "one cell of amorphous Al₀.₈Hf₀.₂O₁.₆", "formula": "Al36Hf9O72", "method": "Quenched from the melt with the learned potential PET-MAD, which also gave the vibrations, and relaxed with its cell in r²SCAN (our DFT code). The gap with vibrations is from one snapshot, so its difference from the gap at rest is noisy. A gap is at Γ. It passes over one filled level for every 20 anions, and up to as many empty ones that are spread over fewer than ten atoms. Our DFT code is version 0.2.0, and VASP is version 6.6.1, in our patched build r10. PET-MAD gives forces in two ways, as the gradient of its energy and by a quicker direct prediction, which needn't agree with it. This cell was quenched with the gradient, and the glasses in the method's own check against measurements with the direct forces. The optical permittivity is from r²SCAN in VASP.", "check_against_measurements": {"summary": "Barriers for holes were compared with 18 photoemission values from three groups, mostly of simple oxides on GaN. A change of insulator within one group's values was 0.63 eV off, against 1.03 eV for predicting no change, but among the metal oxides alone it was hardly better than predicting no change. Barriers for electrons failed the same check (1.6 eV off, no better than no change), and oxynitrides, the interface's own dipole and the other properties are unchecked.", "properties": {"barrier for holes": {"bar": "missed, with an error in a change of 0.63 eV, where 0.5 was allowed and predicting no change gives 1.03", "least_change_taken_as_resolved": "0.65 eV"}}, "failed": {"barrier for electrons": "an error in a change of 1.63 eV, against a bar of 0.50 and 1.60 for predicting no change"}}, "known_limit": "Against 12 measured cases on GaN and SiC, ten of this method's conduction edges were within about 0.8 eV, as often high as low. MgO's was about 3 eV too low, and that of an oxide of Al and Ti 1.5 eV too high. So a change in the barrier for electrons between insulators was no better than predicting none.", "caveats": ["By our own rule, a cell is partly crystallised if its cations' strongest Bragg peak is over half a perfect crystal's. Glassy ones have 0.15 to 0.4 of it, and some lie between.", "The hybrid's gaps of these glasses can miss those of real films by about 2 eV either way. Silica's is 9.9 eV against a measured 8.9 (Afanas'ev and Stesmans, 2000), and MgO's barriers on GaN are 2.3 eV for holes and 0.1 for electrons, against a measured 1.2 and 2.8 (Supardan and colleagues, 2019)."], "quench_ps": 14.1, "partly_crystallised": false, "density_g_cm3": 4.714, "optical_permittivity_zz": 3.084, "gap_ev": {"r2scan": 4.752, "hse06": 5.842, "dielectric_dependent_pbe0": 7.328, "dielectric_dependent_pbe0_with_vibrations": 7.079}, "cations": {"Al": {"anions_around": 4.583, "median_bond_angstrom": 1.814}, "Hf": {"anions_around": 6.444, "median_bond_angstrom": 2.118}}, "largest_force_left_ev_angstrom": 0.053, "structure_from_learned_potential": {"lattice_angstrom": [[10.98, 0.0, 0.0], [0.0, 10.98, 0.0], [0.0, 0.0, 10.98]], "sites_fractional": [["O", 0.1954, 0.0145, 0.5184], ["O", 0.6157, 0.6131, 0.5085], ["O", 0.3902, 0.0029, 0.7021], ["O", 0.819, 0.502, 0.5733], ["Al", 0.5762, 0.2177, 0.9486], ["Al", 0.6348, 0.7727, 0.7894], ["Al", 0.624, 0.4655, 0.4403], ["Al", 0.842, 0.2964, 0.8867], ["O", 0.4244, 0.822, 0.9394], ["O", 0.6267, 0.7987, 0.3711], ["O", 0.6149, 0.381, 0.5885], ["Al", 0.28, 0.2272, 0.9424], ["Hf", 0.7903, 0.0004, 0.9736], ["O", 0.9892, 0.5466, 0.3211], ["Al", 0.765, 0.6559, 0.5541], ["Al", 0.699, 0.7948, 0.2312], ["Al", 0.2757, 0.6332, 0.6194], ["O", 0.2686, 0.4129, 0.9496], ["O", 0.7077, 0.4835, 0.3097], ["Al", 0.1872, 0.4065, 0.5354], ["O", 0.6346, 0.0029, 0.5988], ["Al", 0.4383, 0.3103, 0.265], ["O", 0.0271, 0.0436, 0.2919], ["Al", 0.7466, 0.408, 0.6768], ["O", 0.5908, 0.7313, 0.1238], ["O", 0.1294, 0.2077, 0.0062], ["Al", 0.9751, 0.245, 0.6467], ["Hf", 0.262, 0.1351, 0.657], ["O", 0.2629, 0.9544, 0.2824], ["O", 0.9112, 0.6852, 0.4947], ["O", 0.8514, 0.062, 0.166], ["O", 0.8367, 0.2836, 0.7247], ["O", 0.7963, 0.5272, 0.0421], ["Al", 0.9808, 0.549, 0.5856], ["O", 0.5864, 0.1594, 0.8056], ["O", 0.2093, 0.8517, 0.0636], ["O", 0.9839, 0.8953, 0.5872], ["O", 0.7534, 0.7599, 0.6792], ["O", 0.2437, 0.6504, 0.2162], ["Al", 0.132, 0.8658, 0.523], ["Al", 0.3217, 0.9319, 0.9896], ["Al", 0.6483, 0.4966, 0.9287], ["O", 0.2426, 0.7952, 0.6241], ["Hf", 0.9208, 0.5724, 0.9145], ["O", 0.6618, 0.1157, 0.038], ["O", 0.4864, 0.7643, 0.7234], ["O", 0.6543, 0.8886, 0.9028], ["O", 0.6835, 0.9242, 0.136], ["Al", 0.0861, 0.4304, 0.2872], ["O", 0.2201, 0.4447, 0.3793], ["Al", 0.556, 0.8678, 0.0358], ["Al", 0.5291, 0.0896, 0.6821], ["Hf", 0.0622, 0.0605, 0.8968], ["O", 0.9147, 0.308, 0.1282], ["O", 0.6993, 0.3282, 0.9608], ["O", 0.3743, 0.4347, 0.1859], ["O", 0.3364, 0.1804, 0.2756], ["O", 0.5733, 0.4772, 0.0787], ["Al", 0.933, 0.1883, 0.2459], ["Al", 0.4602, 0.3398, 0.5603], ["O", 0.4922, 0.4285, 0.8648], ["Al", 0.1911, 0.8092, 0.2315], ["O", 0.1425, 0.5661, 0.5717], ["Al", 0.4297, 0.6754, 0.8681], ["O", 0.8525, 0.9724, 0.7777], ["O", 0.8962, 0.1503, 0.9248], ["O", 0.0877, 0.8787, 0.8447], ["O", 0.7875, 0.2394, 0.2977], ["Al", 0.3415, 0.4286, 0.7937], ["O", 0.1253, 0.4425, 0.1321], ["O", 0.4275, 0.2489, 0.0117], ["O", 0.9151, 0.1492, 0.5378], ["Al", 0.3239, 0.5602, 0.331], ["Al", 0.0465, 0.3387, 0.0418], ["O", 0.5927, 0.6464, 0.8834], ["O", 0.0331, 0.3833, 0.594], ["Al", 0.5023, 0.7081, 0.4341], ["O", 0.4805, 0.383, 0.4064], ["O", 0.3219, 0.595, 0.7732], ["O", 0.9749, 0.391, 0.9082], ["O", 0.3614, 0.6317, 0.4818], ["O", 0.9682, 0.6239, 0.7358], ["Al", 0.2171, 0.5629, 0.0673], ["Al", 0.4969, 0.6053, 0.1425], ["Hf", 0.9426, 0.8107, 0.7522], ["Al", 0.4208, 0.4191, 0.0221], ["Al", 0.9729, 0.7035, 0.3391], ["Al", 0.0594, 0.7987, 0.0062], ["O", 0.7626, 0.4927, 0.8111], ["O", 0.2098, 0.2412, 0.5152], ["O", 0.898, 0.7568, 0.9284], ["Hf", 0.1765, 0.1229, 0.3657], ["Al", 0.392, 0.8587, 0.6378], ["O", 0.4389, 0.9794, 0.0955], ["O", 0.7488, 0.0035, 0.4034], ["Al", 0.396, 0.0299, 0.241], ["O", 0.0633, 0.2685, 0.3103], ["O", 0.46, 0.8584, 0.495], ["O", 0.8515, 0.8049, 0.2745], ["O", 0.9754, 0.9499, 0.0308], ["O", 0.5294, 0.0351, 0.327], ["Al", 0.5949, 0.9434, 0.4448], ["Hf", 0.7382, 0.3864, 0.1669], ["O", 0.0377, 0.7894, 0.1779], ["O", 0.0935, 0.6343, 0.9842], ["O", 0.381, 0.5996, 0.0201], ["Hf", 0.6805, 0.1034, 0.2336], ["O", 0.2587, 0.0583, 0.9116], ["O", 0.4725, 0.621, 0.2975], ["Al", 0.9466, 0.9287, 0.202], ["Hf", 0.829, 0.0049, 0.5697], ["O", 0.5817, 0.2653, 0.2064], ["O", 0.1133, 0.7879, 0.3859], ["O", 0.3352, 0.423, 0.6219], ["O", 0.4396, 0.1875, 0.5879], ["O", 0.0813, 0.1491, 0.732], ["O", 0.2994, 0.2638, 0.785]]}, "structure_after_r2scan": {"lattice_angstrom": [[10.93, 0.052, -0.279], [0.052, 11.07, -0.007], [-0.279, -0.007, 10.866]], "sites_fractional": [["O", 0.1964, 0.0141, 0.5224], ["O", 0.613, 0.6117, 0.514], ["O", 0.3999, 0.0016, 0.7047], ["O", 0.8212, 0.5039, 0.5755], ["Al", 0.5724, 0.2247, 0.9479], ["Al", 0.6384, 0.7681, 0.7928], ["Al", 0.6094, 0.4708, 0.434], ["Al", 0.8347, 0.305, 0.8809], ["O", 0.4217, 0.8227, 0.9356], ["O", 0.6328, 0.7965, 0.3793], ["O", 0.6129, 0.3801, 0.5799], ["Al", 0.2748, 0.227, 0.9403], ["Hf", 0.7832, 0.0139, 0.9727], ["O", 0.9855, 0.5481, 0.3136], ["Al", 0.7651, 0.6556, 0.5523], ["Al", 0.7, 0.8016, 0.2377], ["Al", 0.2786, 0.6352, 0.6151], ["O", 0.2665, 0.4178, 0.9468], ["O", 0.7059, 0.4817, 0.3157], ["Al", 0.1877, 0.4062, 0.5348], ["O", 0.6408, 0.0056, 0.5992], ["Al", 0.4319, 0.3072, 0.2602], ["O", 0.0295, 0.0438, 0.2924], ["Al", 0.7467, 0.4078, 0.6689], ["O", 0.5898, 0.7363, 0.1282], ["O", 0.1287, 0.2035, 0.0044], ["Al", 0.9759, 0.2485, 0.6414], ["Hf", 0.2635, 0.1315, 0.6644], ["O", 0.265, 0.9511, 0.2871], ["O", 0.9118, 0.6835, 0.4967], ["O", 0.8486, 0.0631, 0.1647], ["O", 0.837, 0.2818, 0.7158], ["O", 0.7981, 0.526, 0.0432], ["Al", 0.9829, 0.5472, 0.589], ["O", 0.5986, 0.1575, 0.8094], ["O", 0.2099, 0.8543, 0.0647], ["O", 0.9859, 0.8949, 0.5866], ["O", 0.754, 0.7569, 0.6822], ["O", 0.2467, 0.6492, 0.2163], ["Al", 0.1321, 0.868, 0.5232], ["Al", 0.3153, 0.9302, 0.9822], ["Al", 0.6506, 0.4942, 0.9332], ["O", 0.2468, 0.7962, 0.6239], ["Hf", 0.9244, 0.5711, 0.9206], ["O", 0.6519, 0.1191, 0.043], ["O", 0.4888, 0.761, 0.7222], ["O", 0.6545, 0.8879, 0.9041], ["O", 0.6786, 0.9288, 0.1415], ["Al", 0.0819, 0.4305, 0.2838], ["O", 0.2185, 0.4455, 0.3788], ["Al", 0.5541, 0.8724, 0.0359], ["Al", 0.5361, 0.0884, 0.683], ["Hf", 0.0504, 0.0579, 0.8885], ["O", 0.9157, 0.3065, 0.1302], ["O", 0.699, 0.3282, 0.9691], ["O", 0.3679, 0.4344, 0.1816], ["O", 0.3328, 0.1786, 0.2721], ["O", 0.575, 0.4782, 0.0843], ["Al", 0.9342, 0.1866, 0.2473], ["Al", 0.4574, 0.3372, 0.5584], ["O", 0.4932, 0.4226, 0.8684], ["Al", 0.1926, 0.8073, 0.2326], ["O", 0.1432, 0.5661, 0.5714], ["Al", 0.4315, 0.6763, 0.868], ["O", 0.865, 0.9769, 0.7763], ["O", 0.8886, 0.1571, 0.9225], ["O", 0.0881, 0.8745, 0.8473], ["O", 0.7917, 0.2389, 0.2988], ["Al", 0.3403, 0.4297, 0.7924], ["O", 0.1227, 0.4402, 0.1298], ["O", 0.4249, 0.2502, 0.0126], ["O", 0.9207, 0.1513, 0.5281], ["Al", 0.3276, 0.5534, 0.3307], ["Al", 0.0438, 0.3313, 0.0429], ["O", 0.5962, 0.6433, 0.8863], ["O", 0.0357, 0.3843, 0.5927], ["Al", 0.5025, 0.7099, 0.4363], ["O", 0.4656, 0.3865, 0.4031], ["O", 0.3245, 0.5946, 0.7713], ["O", 0.974, 0.39, 0.9076], ["O", 0.362, 0.634, 0.4793], ["O", 0.9708, 0.6189, 0.7399], ["Al", 0.2208, 0.5556, 0.0679], ["Al", 0.5025, 0.6089, 0.1441], ["Hf", 0.9426, 0.804, 0.7497], ["Al", 0.4212, 0.4209, 0.0224], ["Al", 0.9732, 0.7026, 0.3422], ["Al", 0.0592, 0.7996, 0.005], ["O", 0.7601, 0.4773, 0.8135], ["O", 0.2116, 0.2406, 0.5193], ["O", 0.8984, 0.7536, 0.9239], ["Hf", 0.18, 0.1237, 0.3682], ["Al", 0.3958, 0.8601, 0.636], ["O", 0.4333, 0.9803, 0.0928], ["O", 0.7492, 0.0025, 0.403], ["Al", 0.3917, 0.0282, 0.2389], ["O", 0.066, 0.2687, 0.3119], ["O", 0.462, 0.8596, 0.4934], ["O", 0.8559, 0.8083, 0.2754], ["O", 0.9676, 0.9519, 0.0263], ["O", 0.5281, 0.0353, 0.3278], ["Al", 0.5972, 0.943, 0.4466], ["Hf", 0.74, 0.3855, 0.1733], ["O", 0.0375, 0.7923, 0.1731], ["O", 0.0957, 0.6347, 0.9866], ["O", 0.3842, 0.6008, 0.0198], ["Hf", 0.678, 0.1049, 0.2373], ["O", 0.2538, 0.0581, 0.8981], ["O", 0.4789, 0.6137, 0.3009], ["Al", 0.9471, 0.9292, 0.1992], ["Hf", 0.8364, 0.0117, 0.5705], ["O", 0.579, 0.2675, 0.2147], ["O", 0.1134, 0.7867, 0.3867], ["O", 0.338, 0.4231, 0.6212], ["O", 0.4402, 0.187, 0.5919], ["O", 0.0797, 0.1508, 0.7296], ["O", 0.2967, 0.2676, 0.7845]]}, "run_times": ["r²SCAN and HSE06 on the channel's crystal in our DFT code (4 atoms): 11 s on 16 vCPUs (Intel Xeon).", "melt and quench of the insulator on the channel with PET-MAD, 10 runs (294 atoms): 1,161 to 2,501 s each on 16 vCPUs (AMD EPYC).", "r²SCAN relaxation of the stack in our DFT code, 10 runs (384 atoms): 288 to 586 s each on 16 vCPUs (AMD EPYC, Intel Xeon).", "melt, quench and vibrations of the glass with PET-MAD, on its energy's gradient, 6 runs (117 atoms): 4,605 to 6,360 s each on 4 vCPUs (AMD EPYC).", "r²SCAN relaxation of the glass in our DFT code, 6 runs (117 atoms): 74 to 332 s each on 16 vCPUs (AMD EPYC).", "levels of the glass in our DFT code, once with HSE06 and twice with dielectric-dependent PBE0, 6 runs (117 atoms): 200 to 386 s each on 16 vCPUs (AMD EPYC)."]}